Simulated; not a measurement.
{"series": "infrared bands: dissociative adsorption, as the site's atoms change (reaction: PH₃(g) → PH₂* + H*; crystal: Si; face: (110); cover of the other sites: H; site: two bonded surface atoms)", "what_changes": "the site's atoms", "about": "These values are gathered from the members' own records, and the series may have further members that aren't given here. A pair of members is compared in the methods that have both. The methods disagree on it if two put it in opposite orders, each by more than any stated margin, and it's otherwise too close to tell if one is within that margin. Signs are counted likewise. A percentage is null where the mean size is within the margin. Agreement between methods doesn't show that they're right.", "quantities": [{"quantity": "the harmonic wavenumber of the mean M–H stretch of MH₂, after the step, in cm⁻¹", "methods_and_checks": ["Plane-wave PAW DFT on slabs in VASP 6.6.1, with each method's force constants at its own minimum, for the atoms around the named group alone. In the quantity's name, M stands for an added group's central atom, A for one of the face's own atoms other than C, N, O or a chalcogen, and Hal for a halogen. A mean is over r²SCAN+rVV10's modes of that motion, by our code's assignment, whatever their phase or intensity, so neither it nor a highest mode need be where a member's band peaks. The other methods' modes are matched to those. Anharmonicity, which these values lack, lowers a stretch of H by about 4%, or more if it's hydrogen-bonded. Against 31 measured bands of groups on semiconductors, r²SCAN+rVV10's wavenumbers (with anharmonicity for stretches of H, and otherwise harmonic) are a median 0.6% off, or 12 cm⁻¹, with 12 too high. 30 are within 6%, and the worst is 7% off. Of 23 differences of 20 cm⁻¹ or more between like bands, 23 have the right sign, and their median error is 30%. That passed our marks, which were a median of 2.5%, nine in ten within 6%, four signs in five, and differences to 50%."], "members": [{"member": "at two bonded surface atoms (bare Ge and bare Ge)", "note": "Here it's the mean P–H stretch of PH₂ on Ge.", "r²SCAN+rVV10": 2393.0, "rev-vdW-DF2": 2304.0, "PBEsol": 2302.0}, {"member": "at two bonded surface atoms (bare Si and bare Si)", "note": "Here it's the mean P–H stretch of PH₂ on Si.", "r²SCAN+rVV10": 2392.0, "rev-vdW-DF2": 2302.0, "PBEsol": 2285.0}], "agreement": {"margin": 10.0, "all methods": {"on_each_member's_sign": {"agree": 2, "disagree": 0}, "on_each_pair's_order": {"agree": 0, "disagree": 0, "too_close_to_tell": 1}}, "rev-vdW-DF2 against r²SCAN+rVV10": {"on_each_member's_sign": {"agree": 2, "disagree": 0}, "on_each_pair's_order": {"agree": 0, "disagree": 0, "too_close_to_tell": 1}, "mean_difference": -89.5, "mean_absolute_difference_as_percent_of_the_mean_size": 3.7, "mean_absolute_difference_in_changes_between_members_as_percent_of_their_mean_size": null}, "PBEsol against r²SCAN+rVV10": {"on_each_member's_sign": {"agree": 2, "disagree": 0}, "on_each_pair's_order": {"agree": 0, "disagree": 0, "too_close_to_tell": 1}, "mean_difference": -99.0, "mean_absolute_difference_as_percent_of_the_mean_size": 4.1, "mean_absolute_difference_in_changes_between_members_as_percent_of_their_mean_size": null}}}, {"quantity": "the harmonic wavenumber of the mean scissor of MH₂, after the step, in cm⁻¹", "methods_and_checks": ["Plane-wave PAW DFT on slabs in VASP 6.6.1, with each method's force constants at its own minimum, for the atoms around the named group alone. In the quantity's name, M stands for an added group's central atom, A for one of the face's own atoms other than C, N, O or a chalcogen, and Hal for a halogen. A mean is over r²SCAN+rVV10's modes of that motion, by our code's assignment, whatever their phase or intensity, so neither it nor a highest mode need be where a member's band peaks. The other methods' modes are matched to those. Anharmonicity, which these values lack, lowers a stretch of H by about 4%, or more if it's hydrogen-bonded. Against 31 measured bands of groups on semiconductors, r²SCAN+rVV10's wavenumbers (with anharmonicity for stretches of H, and otherwise harmonic) are a median 0.6% off, or 12 cm⁻¹, with 12 too high. 30 are within 6%, and the worst is 7% off. Of 23 differences of 20 cm⁻¹ or more between like bands, 23 have the right sign, and their median error is 30%. That passed our marks, which were a median of 2.5%, nine in ten within 6%, four signs in five, and differences to 50%."], "members": [{"member": "at two bonded surface atoms (bare Ge and bare Ge)", "note": "Here it's the mean scissor of PH₂ on Ge.", "r²SCAN+rVV10": 1081.0, "rev-vdW-DF2": 1051.0, "PBEsol": 1020.0}, {"member": "at two bonded surface atoms (bare Si and bare Si)", "note": "Here it's the mean scissor of PH₂ on Si.", "r²SCAN+rVV10": 1073.0, "rev-vdW-DF2": 1045.0, "PBEsol": 1017.0}], "agreement": {"margin": 10.0, "all methods": {"on_each_member's_sign": {"agree": 2, "disagree": 0}, "on_each_pair's_order": {"agree": 0, "disagree": 0, "too_close_to_tell": 1}}, "rev-vdW-DF2 against r²SCAN+rVV10": {"on_each_member's_sign": {"agree": 2, "disagree": 0}, "on_each_pair's_order": {"agree": 0, "disagree": 0, "too_close_to_tell": 1}, "mean_difference": -29.0, "mean_absolute_difference_as_percent_of_the_mean_size": 2.7, "mean_absolute_difference_in_changes_between_members_as_percent_of_their_mean_size": null}, "PBEsol against r²SCAN+rVV10": {"on_each_member's_sign": {"agree": 2, "disagree": 0}, "on_each_pair's_order": {"agree": 0, "disagree": 0, "too_close_to_tell": 1}, "mean_difference": -58.5, "mean_absolute_difference_as_percent_of_the_mean_size": 5.4, "mean_absolute_difference_in_changes_between_members_as_percent_of_their_mean_size": null}}}, {"quantity": "the harmonic wavenumber of the highest heavy-atom stretch of MH₂, after the step, in cm⁻¹", "methods_and_checks": ["Plane-wave PAW DFT on slabs in VASP 6.6.1, with each method's force constants at its own minimum, for the atoms around the named group alone. In the quantity's name, M stands for an added group's central atom, A for one of the face's own atoms other than C, N, O or a chalcogen, and Hal for a halogen. A mean is over r²SCAN+rVV10's modes of that motion, by our code's assignment, whatever their phase or intensity, so neither it nor a highest mode need be where a member's band peaks. The other methods' modes are matched to those. Anharmonicity, which these values lack, lowers a stretch of H by about 4%, or more if it's hydrogen-bonded. Against 31 measured bands of groups on semiconductors, r²SCAN+rVV10's wavenumbers (with anharmonicity for stretches of H, and otherwise harmonic) are a median 0.6% off, or 12 cm⁻¹, with 12 too high. 30 are within 6%, and the worst is 7% off. Of 23 differences of 20 cm⁻¹ or more between like bands, 23 have the right sign, and their median error is 30%. That passed our marks, which were a median of 2.5%, nine in ten within 6%, four signs in five, and differences to 50%."], "members": [{"member": "at two bonded surface atoms (bare Ge and bare Ge)", "note": "Here it's the highest heavy-atom stretch of PH₂ on Ge.", "r²SCAN+rVV10": 337.0, "rev-vdW-DF2": 322.0, "PBEsol": 334.0}, {"member": "at two bonded surface atoms (bare Si and bare Si)", "note": "Here it's the highest heavy-atom stretch of PH₂ on Si.", "r²SCAN+rVV10": 455.0, "rev-vdW-DF2": 437.0, "PBEsol": 451.0}], "agreement": {"margin": 10.0, "all methods": {"on_each_member's_sign": {"agree": 2, "disagree": 0}, "on_each_pair's_order": {"agree": 1, "disagree": 0}}, "rev-vdW-DF2 against r²SCAN+rVV10": {"on_each_member's_sign": {"agree": 2, "disagree": 0}, "on_each_pair's_order": {"agree": 1, "disagree": 0}, "mean_difference": -16.5, "mean_absolute_difference_as_percent_of_the_mean_size": 4.2, "mean_absolute_difference_in_changes_between_members_as_percent_of_their_mean_size": 2.5}, "PBEsol against r²SCAN+rVV10": {"on_each_member's_sign": {"agree": 2, "disagree": 0}, "on_each_pair's_order": {"agree": 1, "disagree": 0}, "mean_difference": -3.5, "mean_absolute_difference_as_percent_of_the_mean_size": 0.9, "mean_absolute_difference_in_changes_between_members_as_percent_of_their_mean_size": 0.8}}}]}